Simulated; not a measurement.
{"formula": "V2CAs", "space_group": "P6_3/mmc", "property": "sound speeds, the Debye temperature, and rough estimates of the thermal conductivity", "method": {"name": "Christoffel's equation for sound, starting from the crystal as relaxed in PBE+U (U = 2.4 eV on V)", "program": "dft", "run_in": "PBE+U", "by_quantity": ["Debye temperature, longitudinal speed of sound, transverse speed of sound: PBE+U, from the elastic constants"], "in_general": "The elastic constants, from strained cells in the ground state's own method, give the speeds and the Debye temperature. Cahill's model gives the conductivity of a glass, and Slack's formula a rough one for the crystal, with no scattering calculated and the anharmonicity guessed from Poisson's ratio. In our test on 51 measured crystals, with r²SCAN's elastic constants, Slack's was typically off by a factor of 2.6, either way. The ground state's own program gives the stresses. Our own scripts fit the elastic constants to them, and apply the published formulas."}, "caution": "Some of these results are doubtful; see the notes after them.", "structure": {"cell": {"a": 3.134, "c": 11.787}, "sites": [["V", "4f", "1/3", "2/3", 0.59], ["C", "2a", 0, 0, 0], ["As", "2c", "1/3", "2/3", 0.25]], "relaxed_in": "PBE+U (U = 2.4 eV on V)", "starting_structure": "a calculated one from the Materials Project"}, "values": {"longitudinal_sound_speed_of_a_polycrystal_in_km/s": 6.27, "shear_sound_speed_of_a_polycrystal_in_km/s": 3.7, "Debye_mean_of_the_sound_speeds_in_km/s": 4.07, "highest_sound_speed_in_any_direction_in_km/s": 6.57, "lowest_sound_speed_in_any_direction_in_km/s": 3.25, "acoustic_impedance_of_a_polycrystal_in_MRayl": 39.2, "Debye_temperature_from_the_elastic_constants_in_K": 521, "least_lattice_thermal_conductivity_at_300_K_by_Cahill's_model_in_W/(m_K)": 1.18, "lattice_thermal_conductivity_at_300_K_by_Slack's_formula_in_W/(m_K)": null}, "notes_on_the_results": {"notes": ["Sound, from the elastic constants by the DFT code's PBE+U: in a polycrystal 6.27 km/s lengthwise and 3.70 in shear, from a bulk modulus of 132 GPa, a shear modulus of 85.4 GPa and a density of 6.25 g/cm³. Its acoustic impedance is 39.2 MRayl.", "The three waves' speeds in km/s are 6.12, 4.35 and 3.35 along a; 5.66, 4.35 and 4.35 along c. Over all directions they range from 3.25 to 6.57.", "Debye temperature: 521 K, from a mean speed of 4.07 km/s, which is over the single crystal's directions and weights the slowest waves most.", "Cahill's model gives 1.18 W/(m K) at 300 K for the conductivity that its lattice would have as a glass, which is roughly the least that it could have.", "In PBE+U it is a metal, whose electrons carry and scatter heat, so Slack's estimate is left out.", "The constants are rough, as the different strains' results disagree by up to 12 GPa."], "on_the_method": {"caveats": ["The constants are rough, as the different strains' results disagree by up to 12 GPa."]}}, "run_times": {"this_calculation": ["PBE+U relaxation in a fixed cell for the elastic constants, 5 runs (16 atoms, 1,512 k-points, spin-polarised): from 98 s (3 steps) to 8.5 min (5 steps) on 16 vCPUs (AMD EPYC), summing to 28 min.", "PBE+U relaxation in a fixed cell for the elastic constants, 2 runs (16 atoms, 1,512 k-points, spin-polarised): 2.1 min (4 steps) and 2.8 min (5 steps) on 32 vCPUs (AMD EPYC).", "Together these used 10 vCPU-hours."]}}